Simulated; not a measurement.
{"material": "amorphous Ti₀.₆Be₀.₄O₁.₃₇N₀.₁₅ on GaN", "family": "amorphous insulators on GaN and silicon carbide", "design": {"channel": "GaN", "host": "Ti", "guest": "Be", "share": 0.4, "nitrogen": 0.1}, "what": "one periodic stack of amorphous Ti₀.₆Be₀.₄O₁.₃₇N₀.₁₅ and GaN(0001), with two interfaces", "formula": "Be20Ga120Ti30H18N128O77", "method": "Quenched from the melt with the learned potential PET-MAD, and partly relaxed in r²SCAN with the channel's inner planes held. The barriers use this stack's line-up, HSE06 edges for the channel, and dielectric-dependent PBE0 edges for the vibrating glass. The channel is two mirrored halves, whose backs are capped with hydrogen and face each other across a gap.", "check_against_measurements": {"summary": "Barriers for holes were compared with 18 photoemission values from three groups, mostly of simple oxides on GaN. A change of insulator within one group's values was 0.63 eV off, against 1.03 eV for predicting no change, but among the metal oxides alone it was hardly better than predicting no change. Barriers for electrons failed the same check (1.6 eV off, no better than no change), and oxynitrides, the interface's own dipole and the other properties are unchecked.", "properties": {"barrier for holes": {"bar": "missed, with an error in a change of 0.63 eV, where 0.5 was allowed and predicting no change gives 1.03", "least_change_taken_as_resolved": "0.65 eV"}}, "failed": {"barrier for electrons": "an error in a change of 1.63 eV, against a bar of 0.50 and 1.60 for predicting no change"}}, "known_limit": "Against 12 measured cases on GaN and SiC, ten of this method's conduction edges were within about 0.8 eV, as often high as low. MgO's was about 3 eV too low, and that of an oxide of Al and Ti 1.5 eV too high. So a change in the barrier for electrons between insulators was no better than predicting none.", "caveats": ["By our own rule, a cell is partly crystallised if its cations' strongest Bragg peak is over half a perfect crystal's. Glassy ones have 0.15 to 0.4 of it, and some lie between.", "The hybrid's gaps of these glasses can miss those of real films by about 2 eV either way. Silica's is 9.9 eV against a measured 8.9 (Afanas'ev and Stesmans, 2000), and MgO's barriers on GaN are 2.3 eV for holes and 0.1 for electrons, against a measured 1.2 and 2.8 (Supardan and colleagues, 2019)."], "against_photoemission": "This very pair wasn't compared. In the check's TiO₂ on GaN, the insulator's conduction edge over the channel's valence edge is 0.53 eV above one group's measured value, and the barrier for holes is 0.34 eV above one group's measured value. Nitrogen moves the valence edge, and this design may miss by another amount.", "quench_ps": 13.8, "partly_crystallised": false, "strongest_bragg_peak_of_the_cations": 0.218, "barriers_ev": {"electrons": 0.723, "holes": 0.466}, "r2scan_gap_at_one_k_point_ev": 2.27, "largest_force_left_ev_angstrom": 0.081, "structure_from_learned_potential": {"lattice_angstrom": [[9.567, 5.524, 0.0], [-9.567, 5.524, 0.0], [0.0, 0.0, 45.681]], "sites_fractional": [["Ga", 0.999, 0.5058, 0.6156], ["Ga", 0.165, 0.8371, 0.6139], ["Ga", 0.9989, 0.9968, 0.6143], ["Ga", 0.1622, 0.3283, 0.6146], ["Ga", 0.3359, 0.6704, 0.6139], ["Ga", 0.3413, 0.1646, 0.6146], ["Ga", 0.4935, 0.4966, 0.6179], ["Ga", 0.666, 0.8277, 0.6123], ["Ga", 0.5, 0.9981, 0.613], ["Ga", 0.6745, 0.3357, 0.6149], ["Ga", 0.8294, 0.6634, 0.6109], ["Ga", 0.831, 0.1616, 0.6136], ["N", 0.1687, 0.6701, 0.601], ["N", 0.3329, 0.9966, 0.5993], ["N", 0.1708, 0.1635, 0.6015], ["N", 0.3287, 0.4972, 0.6014], ["N", 0.5027, 0.8334, 0.5991], ["N", 0.5048, 0.3365, 0.6021], ["N", 0.6576, 0.6578, 0.5993], ["N", 0.8346, 0.9981, 0.5995], ["N", 0.6658, 0.1661, 0.6002], ["N", 0.8343, 0.4993, 0.5986], ["N", 0.9976, 0.8322, 0.5992], ["N", 0.9969, 0.3351, 0.6015], ["Ga", 0.1668, 0.667, 0.5579], ["Ga", 0.3331, 0.9993, 0.557], ["Ga", 0.1675, 0.1661, 0.558], ["Ga", 0.3333, 0.4996, 0.5582], ["Ga", 0.5003, 0.8333, 0.5569], ["Ga", 0.5014, 0.335, 0.5584], ["Ga", 0.6644, 0.6647, 0.5571], ["Ga", 0.8337, 0.9997, 0.5571], ["Ga", 0.6666, 0.1669, 0.5574], ["Ga", 0.8336, 0.4993, 0.5568], ["Ga", 0.0, 0.8335, 0.5569], ["Ga", 0.9996, 0.3342, 0.5581], ["N", 0.0, 0.5, 0.5433], ["N", 0.1667, 0.8333, 0.5433], ["N", 0.0, 0.0, 0.5433], ["N", 0.1667, 0.3333, 0.5433], ["N", 0.3333, 0.6667, 0.5433], ["N", 0.3333, 0.1667, 0.5433], ["N", 0.5, 0.5, 0.5433], ["N", 0.6667, 0.8333, 0.5433], ["N", 0.5, 0.0, 0.5433], ["N", 0.6667, 0.3333, 0.5433], ["N", 0.8333, 0.6667, 0.5433], ["N", 0.8333, 0.1667, 0.5433], ["Ga", 0.0, 0.5, 0.5005], ["Ga", 0.1667, 0.8333, 0.5005], ["Ga", 0.0, 0.0, 0.5005], ["Ga", 0.1667, 0.3333, 0.5005], ["Ga", 0.3333, 0.6667, 0.5005], ["Ga", 0.3333, 0.1667, 0.5005], ["Ga", 0.5, 0.5, 0.5005], ["Ga", 0.6667, 0.8333, 0.5005], ["Ga", 0.5, 0.0, 0.5005], ["Ga", 0.6667, 0.3333, 0.5005], ["Ga", 0.8333, 0.6667, 0.5005], ["Ga", 0.8333, 0.1667, 0.5005], ["N", 0.1667, 0.6667, 0.4865], ["N", 0.3333, 1.0, 0.4865], ["N", 0.1667, 0.1667, 0.4865], ["N", 0.3333, 0.5, 0.4865], ["N", 0.5, 0.8333, 0.4865], ["N", 0.5, 0.3333, 0.4865], ["N", 0.6667, 0.6667, 0.4865], ["N", 0.8333, 1.0, 0.4865], ["N", 0.6667, 0.1667, 0.4865], ["N", 0.8333, 0.5, 0.4865], ["N", 0.0, 0.8333, 0.4865], ["N", 1.0, 0.3333, 0.4865], ["Ga", 0.1667, 0.6667, 0.4436], ["Ga", 0.3333, 1.0, 0.4436], ["Ga", 0.1667, 0.1667, 0.4436], ["Ga", 0.3333, 0.5, 0.4436], ["Ga", 0.5, 0.8333, 0.4436], ["Ga", 0.5, 0.3333, 0.4436], ["Ga", 0.6667, 0.6667, 0.4436], ["Ga", 0.8333, 1.0, 0.4436], ["Ga", 0.6667, 0.1667, 0.4436], ["Ga", 0.8333, 0.5, 0.4436], ["Ga", 0.0, 0.8333, 0.4436], ["Ga", 1.0, 0.3333, 0.4436], ["N", 0.0, 0.5, 0.4296], ["N", 0.1667, 0.8333, 0.4296], ["N", 0.0, 0.0, 0.4296], ["N", 0.1667, 0.3333, 0.4296], ["N", 0.3333, 0.6667, 0.4296], ["N", 0.3333, 0.1667, 0.4296], ["N", 0.5, 0.5, 0.4296], ["N", 0.6667, 0.8333, 0.4296], ["N", 0.5, 0.0, 0.4296], ["N", 0.6667, 0.3333, 0.4296], ["N", 0.8333, 0.6667, 0.4296], ["N", 0.8333, 0.1667, 0.4296], ["Ga", 0.0, 0.5, 0.3868], ["Ga", 0.1667, 0.8333, 0.3868], ["Ga", 0.0, 0.0, 0.3868], ["Ga", 0.1667, 0.3333, 0.3868], ["Ga", 0.3333, 0.6667, 0.3868], ["Ga", 0.3333, 0.1667, 0.3868], ["Ga", 0.5, 0.5, 0.3868], ["Ga", 0.6667, 0.8333, 0.3868], ["Ga", 0.5, 0.0, 0.3868], ["Ga", 0.6667, 0.3333, 0.3868], ["Ga", 0.8333, 0.6667, 0.3868], ["Ga", 0.8333, 0.1667, 0.3868], ["N", 0.1667, 0.6667, 0.3728], ["N", 0.3333, 1.0, 0.3728], ["N", 0.1667, 0.1667, 0.3728], ["N", 0.3333, 0.5, 0.3728], ["N", 0.5, 0.8333, 0.3728], ["N", 0.5, 0.3333, 0.3728], ["N", 0.6667, 0.6667, 0.3728], ["N", 0.8333, 1.0, 0.3728], ["N", 0.6667, 0.1667, 0.3728], ["N", 0.8333, 0.5, 0.3728], ["N", 0.0, 0.8333, 0.3728], ["N", 1.0, 0.3333, 0.3728], ["H", 0.3333, 1.0, 0.3504], ["H", 0.1667, 0.1667, 0.3504], ["H", 0.3333, 0.5, 0.3504], ["H", 0.5, 0.8333, 0.3504], ["H", 0.6667, 0.6667, 0.3504], ["H", 0.6667, 0.1667, 0.3504], ["H", 0.8333, 0.5, 0.3504], ["H", 0.0, 0.8333, 0.3504], ["H", 1.0, 0.3333, 0.3504], ["Ga", 0.9999, 0.5114, 0.9993], ["Ga", 0.1647, 0.8414, 0.9978], ["Ga", 0.0023, 0.0109, 0.0031], ["Ga", 0.1697, 0.3392, 0.9996], ["Ga", 0.3313, 0.6687, 0.0016], ["Ga", 0.3338, 0.172, 0.0022], ["Ga", 0.4983, 0.5023, 0.001], ["Ga", 0.6754, 0.8431, 0.001], ["Ga", 0.5013, 0.9982, 0.999], ["Ga", 0.6657, 0.3363, 0.0017], ["Ga", 0.8281, 0.6679, 0.0009], ["Ga", 0.8379, 0.1809, 0.9981], ["N", 0.1669, 0.6765, 0.0133], ["N", 0.3352, 0.0016, 0.013], ["N", 0.169, 0.1749, 0.0159], ["N", 0.3331, 0.503, 0.0149], ["N", 0.5022, 0.833, 0.0139], ["N", 0.5009, 0.3383, 0.0155], ["N", 0.6644, 0.6718, 0.0146], ["N", 0.8341, 0.0128, 0.0146], ["N", 0.6653, 0.1672, 0.0133], ["N", 0.8316, 0.5031, 0.0148], ["N", 0.9979, 0.8377, 0.0139], ["N", 0.0053, 0.3449, 0.013], ["Ga", 0.1662, 0.6681, 0.0565], ["Ga", 0.3335, 0.9993, 0.0563], ["Ga", 0.1673, 0.1683, 0.0578], ["Ga", 0.333, 0.4997, 0.0572], ["Ga", 0.5005, 0.8333, 0.0569], ["Ga", 0.5004, 0.334, 0.0576], ["Ga", 0.6663, 0.6672, 0.0572], ["Ga", 0.8332, 0.0021, 0.0572], ["Ga", 0.6667, 0.1662, 0.0564], ["Ga", 0.8334, 0.5003, 0.0572], ["Ga", 0.0003, 0.8335, 0.0567], ["Ga", 0.001, 0.3348, 0.0562], ["N", 0.0, 0.5, 0.0709], ["N", 0.1667, 0.8333, 0.0709], ["N", 0.0, 0.0, 0.0709], ["N", 0.1667, 0.3333, 0.0709], ["N", 0.3333, 0.6667, 0.0709], ["N", 0.3333, 0.1667, 0.0709], ["N", 0.5, 0.5, 0.0709], ["N", 0.6667, 0.8333, 0.0709], ["N", 0.5, 0.0, 0.0709], ["N", 0.6667, 0.3333, 0.0709], ["N", 0.8333, 0.6667, 0.0709], ["N", 0.8333, 0.1667, 0.0709], ["Ga", 0.0, 0.5, 0.1137], ["Ga", 0.1667, 0.8333, 0.1137], ["Ga", 0.0, 0.0, 0.1137], ["Ga", 0.1667, 0.3333, 0.1137], ["Ga", 0.3333, 0.6667, 0.1137], ["Ga", 0.3333, 0.1667, 0.1137], ["Ga", 0.5, 0.5, 0.1137], ["Ga", 0.6667, 0.8333, 0.1137], ["Ga", 0.5, 0.0, 0.1137], ["Ga", 0.6667, 0.3333, 0.1137], ["Ga", 0.8333, 0.6667, 0.1137], ["Ga", 0.8333, 0.1667, 0.1137], ["N", 0.1667, 0.6667, 0.1277], ["N", 0.3333, 1.0, 0.1277], ["N", 0.1667, 0.1667, 0.1277], ["N", 0.3333, 0.5, 0.1277], ["N", 0.5, 0.8333, 0.1277], ["N", 0.5, 0.3333, 0.1277], ["N", 0.6667, 0.6667, 0.1277], ["N", 0.8333, 1.0, 0.1277], ["N", 0.6667, 0.1667, 0.1277], ["N", 0.8333, 0.5, 0.1277], ["N", 0.0, 0.8333, 0.1277], ["N", 1.0, 0.3333, 0.1277], ["Ga", 0.1667, 0.6667, 0.1706], ["Ga", 0.3333, 1.0, 0.1706], ["Ga", 0.1667, 0.1667, 0.1706], ["Ga", 0.3333, 0.5, 0.1706], ["Ga", 0.5, 0.8333, 0.1706], ["Ga", 0.5, 0.3333, 0.1706], ["Ga", 0.6667, 0.6667, 0.1706], ["Ga", 0.8333, 1.0, 0.1706], ["Ga", 0.6667, 0.1667, 0.1706], ["Ga", 0.8333, 0.5, 0.1706], ["Ga", 0.0, 0.8333, 0.1706], ["Ga", 1.0, 0.3333, 0.1706], ["N", 0.0, 0.5, 0.1846], ["N", 0.1667, 0.8333, 0.1846], ["N", 0.0, 0.0, 0.1846], ["N", 0.1667, 0.3333, 0.1846], ["N", 0.3333, 0.6667, 0.1846], ["N", 0.3333, 0.1667, 0.1846], ["N", 0.5, 0.5, 0.1846], ["N", 0.6667, 0.8333, 0.1846], ["N", 0.5, 0.0, 0.1846], ["N", 0.6667, 0.3333, 0.1846], ["N", 0.8333, 0.6667, 0.1846], ["N", 0.8333, 0.1667, 0.1846], ["Ga", 0.0, 0.5, 0.2274], ["Ga", 0.1667, 0.8333, 0.2274], ["Ga", 0.0, 0.0, 0.2274], ["Ga", 0.1667, 0.3333, 0.2274], ["Ga", 0.3333, 0.6667, 0.2274], ["Ga", 0.3333, 0.1667, 0.2274], ["Ga", 0.5, 0.5, 0.2274], ["Ga", 0.6667, 0.8333, 0.2274], ["Ga", 0.5, 0.0, 0.2274], ["Ga", 0.6667, 0.3333, 0.2274], ["Ga", 0.8333, 0.6667, 0.2274], ["Ga", 0.8333, 0.1667, 0.2274], ["N", 0.1667, 0.6667, 0.2414], ["N", 0.3333, 1.0, 0.2414], ["N", 0.1667, 0.1667, 0.2414], ["N", 0.3333, 0.5, 0.2414], ["N", 0.5, 0.8333, 0.2414], ["N", 0.5, 0.3333, 0.2414], ["N", 0.6667, 0.6667, 0.2414], ["N", 0.8333, 1.0, 0.2414], ["N", 0.6667, 0.1667, 0.2414], ["N", 0.8333, 0.5, 0.2414], ["N", 0.0, 0.8333, 0.2414], ["N", 1.0, 0.3333, 0.2414], ["H", 0.3333, 1.0, 0.2638], ["H", 0.1667, 0.1667, 0.2638], ["H", 0.3333, 0.5, 0.2638], ["H", 0.5, 0.8333, 0.2638], ["H", 0.6667, 0.6667, 0.2638], ["H", 0.6667, 0.1667, 0.2638], ["H", 0.8333, 0.5, 0.2638], ["H", 0.0, 0.8333, 0.2638], ["H", 1.0, 0.3333, 0.2638], ["Ti", 0.9546, 0.7023, 0.9377], ["Be", 0.7274, 0.7019, 0.6689], ["N", 0.8476, 0.2674, 0.7502], ["Ti", 0.4725, 0.8495, 0.6804], ["O", 0.1401, 0.8524, 0.6543], ["O", 0.9779, 0.9149, 0.7568], ["Be", 0.5543, 0.9218, 0.8687], ["Ti", 0.2757, 0.837, 0.7397], ["O", 0.9219, 0.8583, 0.9206], ["O", 0.7323, 0.8815, 0.9589], ["O", 0.9879, 0.8262, 0.8606], ["O", 0.8668, 0.7393, 0.8051], ["O", 0.086, 0.743, 0.7452], ["Ti", 0.29, 0.5378, 0.7317], ["Ti", 0.1616, 0.8405, 0.8615], ["O", 0.9757, 0.5467, 0.9599], ["Be", 0.3584, 0.3035, 0.7263], ["Ti", 0.5955, 0.8918, 0.9352], ["O", 0.5078, 0.9476, 0.9599], ["O", 0.0298, 0.4201, 0.9115], ["O", 0.6924, 0.0068, 0.7546], ["Be", 0.8892, 0.9262, 0.9475], ["Ti", 0.3698, 0.3765, 0.7903], ["O", 0.5914, 0.7295, 0.7558], ["O", 0.0082, 0.0511, 0.9639], ["O", 0.772, 0.4505, 0.7861], ["O", 0.1782, 0.1295, 0.8655], ["O", 0.5955, 0.2733, 0.8626], ["O", 0.1526, 0.109, 0.9193], ["O", 0.1567, 0.6757, 0.8669], ["O", 0.3442, 0.2718, 0.7601], ["O", 0.0881, 0.4034, 0.8498], ["O", 0.6828, 0.8068, 0.6521], ["N", 0.9159, 0.0927, 0.7081], ["Be", 0.1542, 0.1768, 0.9502], ["O", 0.9204, 0.3168, 0.6918], ["Be", 0.7787, 0.2418, 0.6712], ["O", 0.4515, 0.485, 0.6583], ["O", 0.2015, 0.2936, 0.8148], ["O", 0.8324, 0.4538, 0.7184], ["Ti", 0.7332, 0.589, 0.7854], ["O", 0.2579, 0.9772, 0.8332], ["Be", 0.494, 0.4262, 0.6879], ["O", 0.4784, 0.6887, 0.7004], ["Ti", 0.0505, 0.0804, 0.7306], ["O", 0.3035, 0.53, 0.8978], ["O", 0.9175, 0.1904, 0.8174], ["Ti", 0.4963, 0.306, 0.9418], ["Be", 0.3871, 0.5772, 0.6726], ["O", 0.2997, 0.626, 0.9618], ["O", 0.1141, 0.2792, 0.6531], ["O", 0.3446, 0.7193, 0.7486], ["O", 0.6517, 0.9475, 0.6963], ["N", 0.8024, 0.667, 0.9597], ["Ti", 0.7195, 0.4542, 0.8825], ["O", 0.9103, 0.0333, 0.8744], ["O", 0.5554, 0.5119, 0.798], ["Be", 0.9459, 0.393, 0.7235], ["Be", 0.0729, 0.3022, 0.8259], ["Be", 0.8359, 0.7307, 0.841], ["O", 0.7382, 0.8014, 0.8418], ["O", 0.3925, 0.2338, 0.817], ["Be", 0.4435, 0.6886, 0.7742], ["O", 0.6468, 0.3322, 0.9613], ["O", 0.0297, 0.1696, 0.7642], ["Ti", 0.3289, 0.515, 0.94], ["Ti", 0.8136, 0.5128, 0.6796], ["O", 0.5269, 0.8069, 0.8005], ["Ti", 0.4632, 0.1239, 0.6854], ["Be", 0.0559, 0.7039, 0.6666], ["Ti", 0.0918, 0.3096, 0.6895], ["O", 0.8535, 0.2453, 0.9596], ["O", 0.8029, 0.6428, 0.6502], ["Be", 0.448, 0.6653, 0.8904], ["O", 0.4416, 0.2641, 0.7014], ["Ti", 0.9563, 0.7754, 0.7294], ["O", 0.014, 0.0027, 0.8171], ["Be", 0.5913, 0.7926, 0.8362], ["Ti", 0.8439, 0.9962, 0.8362], ["Ti", 0.8838, 0.3839, 0.9348], ["Ti", 0.7366, 0.351, 0.7521], ["Ti", 0.6159, 0.6585, 0.7216], ["O", 0.8026, 0.9448, 0.7917], ["N", 0.5416, 0.0836, 0.8045], ["O", 0.9662, 0.6894, 0.6934], ["O", 0.3398, 0.972, 0.7637], ["Ti", 0.1969, 0.1233, 0.8281], ["O", 0.5656, 0.2112, 0.7509], ["O", 0.1061, 0.4555, 0.7331], ["O", 0.3703, 0.6937, 0.6539], ["N", 0.3203, 0.1784, 0.9613], ["Ti", 0.4632, 0.1262, 0.8335], ["O", 0.3977, 0.1449, 0.6518], ["Be", 0.0691, 0.9258, 0.6722], ["O", 0.4897, 0.7567, 0.8637], ["O", 0.4655, 0.0023, 0.8653], ["Ti", 0.1386, 0.5098, 0.8798], ["O", 0.5975, 0.468, 0.9102], ["O", 0.7448, 0.3039, 0.9055], ["O", 0.7703, 0.644, 0.7459], ["O", 0.7632, 0.5753, 0.8551], ["O", 0.1446, 0.8546, 0.9566], ["O", 0.5034, 0.9788, 0.6531], ["O", 0.651, 0.1755, 0.6957], ["O", 0.9772, 0.9746, 0.6552], ["Ti", 0.815, 0.9736, 0.6747], ["O", 0.9968, 0.5581, 0.654], ["Ti", 0.0308, 0.984, 0.8883], ["Be", 0.661, 0.8712, 0.7739], ["O", 0.185, 0.9125, 0.8978], ["Ti", 0.6354, 0.6198, 0.9357], ["N", 0.4444, 0.1464, 0.9171], ["O", 0.7348, 0.3473, 0.6544], ["O", 0.7762, 0.7922, 0.6994], ["O", 0.195, 0.2442, 0.7141], ["O", 0.8825, 0.5725, 0.9087], ["Ti", 0.7517, 0.1127, 0.7211], ["Be", 0.564, 0.9578, 0.8122], ["Be", 0.4826, 0.0961, 0.773], ["O", 0.2452, 0.4867, 0.69], ["O", 0.6601, 0.9746, 0.84], ["O", 0.8035, 0.1222, 0.6537], ["O", 0.0792, 0.9493, 0.7063], ["O", 0.3713, 0.9228, 0.7027], ["N", 0.5263, 0.7025, 0.9224], ["N", 0.486, 0.4921, 0.9585], ["Be", 0.9252, 0.8973, 0.7905], ["O", 0.4442, 0.4736, 0.7211], ["O", 0.1925, 0.3371, 0.9578], ["Ti", 0.5756, 0.144, 0.893], ["Ti", 0.2582, 0.0298, 0.9322], ["Ti", 0.8725, 0.1428, 0.7782], ["O", 0.6581, 0.5328, 0.6916], ["O", 0.342, 0.5197, 0.7722], ["O", 0.6254, 0.9936, 0.9017]]}, "structure_after_r2scan": {"lattice_angstrom": [[9.567, 5.524, 0.0], [-9.567, 5.524, 0.0], [0.0, 0.0, 45.681]], "sites_fractional": [["Ga", 0.0001, 0.5045, 0.6154], ["Ga", 0.1649, 0.8347, 0.6139], ["Ga", 0.999, 0.9942, 0.6144], ["Ga", 0.1624, 0.3252, 0.6145], ["Ga", 0.3366, 0.6671, 0.6137], ["Ga", 0.3437, 0.1634, 0.6144], ["Ga", 0.4961, 0.4947, 0.6179], ["Ga", 0.6661, 0.8277, 0.6112], ["Ga", 0.4992, 0.9958, 0.6134], ["Ga", 0.6749, 0.3326, 0.6153], ["Ga", 0.8272, 0.6591, 0.6114], ["Ga", 0.8314, 0.1607, 0.6133], ["N", 0.17, 0.6688, 0.6008], ["N", 0.3328, 0.9945, 0.5993], ["N", 0.1714, 0.1605, 0.6015], ["N", 0.3297, 0.4941, 0.6015], ["N", 0.5018, 0.8316, 0.5989], ["N", 0.5065, 0.3354, 0.6018], ["N", 0.6581, 0.6574, 0.599], ["N", 0.836, 0.9976, 0.5993], ["N", 0.6655, 0.1634, 0.6002], ["N", 0.8344, 0.4969, 0.5987], ["N", 0.9961, 0.8285, 0.5995], ["N", 0.9978, 0.3335, 0.6014], ["Ga", 0.1671, 0.667, 0.5579], ["Ga", 0.3331, 0.9991, 0.5571], ["Ga", 0.1676, 0.1656, 0.558], ["Ga", 0.3335, 0.4992, 0.5583], ["Ga", 0.4999, 0.8333, 0.5568], ["Ga", 0.5018, 0.335, 0.5584], ["Ga", 0.6646, 0.6645, 0.557], ["Ga", 0.8341, 0.9999, 0.5569], ["Ga", 0.6663, 0.1666, 0.5575], ["Ga", 0.8335, 0.4991, 0.557], ["Ga", 0.9996, 0.8329, 0.5571], ["Ga", 0.9998, 0.3342, 0.5581], ["N", 0.0, 0.5, 0.5433], ["N", 0.1667, 0.8333, 0.5433], ["N", 0.0, 0.0, 0.5433], ["N", 0.1667, 0.3333, 0.5433], ["N", 0.3333, 0.6667, 0.5433], ["N", 0.3333, 0.1667, 0.5433], ["N", 0.5, 0.5, 0.5433], ["N", 0.6667, 0.8333, 0.5433], ["N", 0.5, 0.0, 0.5433], ["N", 0.6667, 0.3333, 0.5433], ["N", 0.8333, 0.6667, 0.5433], ["N", 0.8333, 0.1667, 0.5433], ["Ga", 0.0, 0.5, 0.5005], ["Ga", 0.1667, 0.8333, 0.5005], ["Ga", 0.0, 0.0, 0.5005], ["Ga", 0.1667, 0.3333, 0.5005], ["Ga", 0.3333, 0.6667, 0.5005], ["Ga", 0.3333, 0.1667, 0.5005], ["Ga", 0.5, 0.5, 0.5005], ["Ga", 0.6667, 0.8333, 0.5005], ["Ga", 0.5, 0.0, 0.5005], ["Ga", 0.6667, 0.3333, 0.5005], ["Ga", 0.8333, 0.6667, 0.5005], ["Ga", 0.8333, 0.1667, 0.5005], ["N", 0.1667, 0.6667, 0.4865], ["N", 0.3333, 1.0, 0.4865], ["N", 0.1667, 0.1667, 0.4865], ["N", 0.3333, 0.5, 0.4865], ["N", 0.5, 0.8333, 0.4865], ["N", 0.5, 0.3333, 0.4865], ["N", 0.6667, 0.6667, 0.4865], ["N", 0.8333, 1.0, 0.4865], ["N", 0.6667, 0.1667, 0.4865], ["N", 0.8333, 0.5, 0.4865], ["N", 0.0, 0.8333, 0.4865], ["N", 1.0, 0.3333, 0.4865], ["Ga", 0.1667, 0.6667, 0.4436], ["Ga", 0.3333, 1.0, 0.4436], ["Ga", 0.1667, 0.1667, 0.4436], ["Ga", 0.3333, 0.5, 0.4436], ["Ga", 0.5, 0.8333, 0.4436], ["Ga", 0.5, 0.3333, 0.4436], ["Ga", 0.6667, 0.6667, 0.4436], ["Ga", 0.8333, 1.0, 0.4436], ["Ga", 0.6667, 0.1667, 0.4436], ["Ga", 0.8333, 0.5, 0.4436], ["Ga", 0.0, 0.8333, 0.4436], ["Ga", 1.0, 0.3333, 0.4436], ["N", 0.0, 0.5, 0.4296], ["N", 0.1667, 0.8333, 0.4296], ["N", 0.0, 0.0, 0.4296], ["N", 0.1667, 0.3333, 0.4296], ["N", 0.3333, 0.6667, 0.4296], ["N", 0.3333, 0.1667, 0.4296], ["N", 0.5, 0.5, 0.4296], ["N", 0.6667, 0.8333, 0.4296], ["N", 0.5, 0.0, 0.4296], ["N", 0.6667, 0.3333, 0.4296], ["N", 0.8333, 0.6667, 0.4296], ["N", 0.8333, 0.1667, 0.4296], ["Ga", 0.0, 0.5, 0.3868], ["Ga", 0.1667, 0.8333, 0.3868], ["Ga", 0.0, 0.0, 0.3868], ["Ga", 0.1667, 0.3333, 0.3868], ["Ga", 0.3333, 0.6667, 0.3868], ["Ga", 0.3333, 0.1667, 0.3868], ["Ga", 0.5, 0.5, 0.3868], ["Ga", 0.6667, 0.8333, 0.3868], ["Ga", 0.5, 0.0, 0.3868], ["Ga", 0.6667, 0.3333, 0.3868], ["Ga", 0.8333, 0.6667, 0.3868], ["Ga", 0.8333, 0.1667, 0.3868], ["N", 0.1667, 0.6667, 0.3728], ["N", 0.3333, 1.0, 0.3728], ["N", 0.1667, 0.1667, 0.3728], ["N", 0.3333, 0.5, 0.3728], ["N", 0.5, 0.8333, 0.3728], ["N", 0.5, 0.3333, 0.3728], ["N", 0.6667, 0.6667, 0.3728], ["N", 0.8333, 1.0, 0.3728], ["N", 0.6667, 0.1667, 0.3728], ["N", 0.8333, 0.5, 0.3728], ["N", 0.0, 0.8333, 0.3728], ["N", 1.0, 0.3333, 0.3728], ["H", 0.3333, 1.0, 0.3504], ["H", 0.1667, 0.1667, 0.3504], ["H", 0.3333, 0.5, 0.3504], ["H", 0.5, 0.8333, 0.3504], ["H", 0.6667, 0.6667, 0.3504], ["H", 0.6667, 0.1667, 0.3504], ["H", 0.8333, 0.5, 0.3504], ["H", 0.0, 0.8333, 0.3504], ["H", 1.0, 0.3333, 0.3504], ["Ga", 0.9995, 0.5092, 0.999], ["Ga", 0.1646, 0.839, 0.9978], ["Ga", 0.0026, 0.0091, 0.0029], ["Ga", 0.1693, 0.3365, 0.9993], ["Ga", 0.3318, 0.6668, 0.0013], ["Ga", 0.334, 0.1698, 0.0015], ["Ga", 0.4981, 0.5, 0.0005], ["Ga", 0.6762, 0.8424, 0.0007], ["Ga", 0.5019, 0.9959, 0.9985], ["Ga", 0.6653, 0.3343, 0.0013], ["Ga", 0.8281, 0.6663, 0.0005], ["Ga", 0.8379, 0.1793, 0.9978], ["N", 0.1671, 0.6741, 0.0132], ["N", 0.3357, 0.9997, 0.0127], ["N", 0.1696, 0.1731, 0.0158], ["N", 0.3329, 0.5009, 0.0147], ["N", 0.5028, 0.8315, 0.0138], ["N", 0.5007, 0.3363, 0.0153], ["N", 0.6641, 0.6703, 0.0143], ["N", 0.8349, 0.0117, 0.0145], ["N", 0.6655, 0.1657, 0.0131], ["N", 0.8315, 0.5015, 0.0147], ["N", 0.9981, 0.8361, 0.0138], ["N", 0.0053, 0.3434, 0.0128], ["Ga", 0.1662, 0.6678, 0.0563], ["Ga", 0.3337, 0.9993, 0.0561], ["Ga", 0.1675, 0.1683, 0.0576], ["Ga", 0.333, 0.4994, 0.057], ["Ga", 0.5006, 0.8331, 0.0567], ["Ga", 0.5002, 0.3339, 0.0574], ["Ga", 0.6661, 0.667, 0.0569], ["Ga", 0.8332, 0.0021, 0.0571], ["Ga", 0.6665, 0.1659, 0.0562], ["Ga", 0.8332, 0.5001, 0.057], ["Ga", 0.0001, 0.8333, 0.0566], ["Ga", 0.001, 0.3347, 0.056], ["N", 0.0, 0.5, 0.0709], ["N", 0.1667, 0.8333, 0.0709], ["N", 0.0, 0.0, 0.0709], ["N", 0.1667, 0.3333, 0.0709], ["N", 0.3333, 0.6667, 0.0709], ["N", 0.3333, 0.1667, 0.0709], ["N", 0.5, 0.5, 0.0709], ["N", 0.6667, 0.8333, 0.0709], ["N", 0.5, 0.0, 0.0709], ["N", 0.6667, 0.3333, 0.0709], ["N", 0.8333, 0.6667, 0.0709], ["N", 0.8333, 0.1667, 0.0709], ["Ga", 0.0, 0.5, 0.1137], ["Ga", 0.1667, 0.8333, 0.1137], ["Ga", 0.0, 0.0, 0.1137], ["Ga", 0.1667, 0.3333, 0.1137], ["Ga", 0.3333, 0.6667, 0.1137], ["Ga", 0.3333, 0.1667, 0.1137], ["Ga", 0.5, 0.5, 0.1137], ["Ga", 0.6667, 0.8333, 0.1137], ["Ga", 0.5, 0.0, 0.1137], ["Ga", 0.6667, 0.3333, 0.1137], ["Ga", 0.8333, 0.6667, 0.1137], ["Ga", 0.8333, 0.1667, 0.1137], ["N", 0.1667, 0.6667, 0.1277], ["N", 0.3333, 1.0, 0.1277], ["N", 0.1667, 0.1667, 0.1277], ["N", 0.3333, 0.5, 0.1277], ["N", 0.5, 0.8333, 0.1277], ["N", 0.5, 0.3333, 0.1277], ["N", 0.6667, 0.6667, 0.1277], ["N", 0.8333, 1.0, 0.1277], ["N", 0.6667, 0.1667, 0.1277], ["N", 0.8333, 0.5, 0.1277], ["N", 0.0, 0.8333, 0.1277], ["N", 1.0, 0.3333, 0.1277], ["Ga", 0.1667, 0.6667, 0.1706], ["Ga", 0.3333, 1.0, 0.1706], ["Ga", 0.1667, 0.1667, 0.1706], ["Ga", 0.3333, 0.5, 0.1706], ["Ga", 0.5, 0.8333, 0.1706], ["Ga", 0.5, 0.3333, 0.1706], ["Ga", 0.6667, 0.6667, 0.1706], ["Ga", 0.8333, 1.0, 0.1706], ["Ga", 0.6667, 0.1667, 0.1706], ["Ga", 0.8333, 0.5, 0.1706], ["Ga", 0.0, 0.8333, 0.1706], ["Ga", 1.0, 0.3333, 0.1706], ["N", 0.0, 0.5, 0.1846], ["N", 0.1667, 0.8333, 0.1846], ["N", 0.0, 0.0, 0.1846], ["N", 0.1667, 0.3333, 0.1846], ["N", 0.3333, 0.6667, 0.1846], ["N", 0.3333, 0.1667, 0.1846], ["N", 0.5, 0.5, 0.1846], ["N", 0.6667, 0.8333, 0.1846], ["N", 0.5, 0.0, 0.1846], ["N", 0.6667, 0.3333, 0.1846], ["N", 0.8333, 0.6667, 0.1846], ["N", 0.8333, 0.1667, 0.1846], ["Ga", 0.0, 0.5, 0.2274], ["Ga", 0.1667, 0.8333, 0.2274], ["Ga", 0.0, 0.0, 0.2274], ["Ga", 0.1667, 0.3333, 0.2274], ["Ga", 0.3333, 0.6667, 0.2274], ["Ga", 0.3333, 0.1667, 0.2274], ["Ga", 0.5, 0.5, 0.2274], ["Ga", 0.6667, 0.8333, 0.2274], ["Ga", 0.5, 0.0, 0.2274], ["Ga", 0.6667, 0.3333, 0.2274], ["Ga", 0.8333, 0.6667, 0.2274], ["Ga", 0.8333, 0.1667, 0.2274], ["N", 0.1667, 0.6667, 0.2414], ["N", 0.3333, 1.0, 0.2414], ["N", 0.1667, 0.1667, 0.2414], ["N", 0.3333, 0.5, 0.2414], ["N", 0.5, 0.8333, 0.2414], ["N", 0.5, 0.3333, 0.2414], ["N", 0.6667, 0.6667, 0.2414], ["N", 0.8333, 1.0, 0.2414], ["N", 0.6667, 0.1667, 0.2414], ["N", 0.8333, 0.5, 0.2414], ["N", 0.0, 0.8333, 0.2414], ["N", 1.0, 0.3333, 0.2414], ["H", 0.3333, 1.0, 0.2638], ["H", 0.1667, 0.1667, 0.2638], ["H", 0.3333, 0.5, 0.2638], ["H", 0.5, 0.8333, 0.2638], ["H", 0.6667, 0.6667, 0.2638], ["H", 0.6667, 0.1667, 0.2638], ["H", 0.8333, 0.5, 0.2638], ["H", 0.0, 0.8333, 0.2638], ["H", 1.0, 0.3333, 0.2638], ["Ti", 0.9522, 0.6959, 0.9378], ["Be", 0.728, 0.7114, 0.6661], ["N", 0.8515, 0.2592, 0.7494], ["Ti", 0.4734, 0.8372, 0.6801], ["O", 0.1408, 0.8496, 0.6543], ["O", 0.9769, 0.9037, 0.7568], ["Be", 0.5541, 0.9122, 0.8681], ["Ti", 0.282, 0.8311, 0.7394], ["O", 0.9225, 0.8546, 0.9205], ["O", 0.7346, 0.8828, 0.9589], ["O", 0.9848, 0.8169, 0.861], ["O", 0.8683, 0.7302, 0.8054], ["O", 0.0914, 0.7345, 0.7435], ["Ti", 0.294, 0.5299, 0.7311], ["Ti", 0.1572, 0.8292, 0.8614], ["O", 0.9751, 0.5435, 0.9597], ["Be", 0.3526, 0.2892, 0.7262], ["Ti", 0.5971, 0.8874, 0.935], ["O", 0.5092, 0.9448, 0.9595], ["O", 0.0275, 0.4145, 0.9113], ["O", 0.689, 0.998, 0.7555], ["Be", 0.8905, 0.9225, 0.9472], ["Ti", 0.3687, 0.3647, 0.7897], ["O", 0.5939, 0.7198, 0.7551], ["O", 0.0097, 0.0467, 0.9637], ["O", 0.7847, 0.4452, 0.7863], ["O", 0.1806, 0.1197, 0.8649], ["O", 0.5907, 0.2624, 0.8627], ["O", 0.153, 0.104, 0.9188], ["O", 0.1546, 0.6653, 0.8668], ["O", 0.3387, 0.2571, 0.7598], ["O", 0.0952, 0.3929, 0.8501], ["O", 0.6796, 0.809, 0.6511], ["N", 0.9107, 0.0818, 0.7083], ["Be", 0.1553, 0.1718, 0.95], ["O", 0.9274, 0.3129, 0.6908], ["Be", 0.7829, 0.2387, 0.6715], ["O", 0.4606, 0.4807, 0.6587], ["O", 0.2004, 0.2818, 0.8141], ["O", 0.8502, 0.4542, 0.7184], ["Ti", 0.7368, 0.5777, 0.786], ["O", 0.2541, 0.9621, 0.8328], ["Be", 0.4923, 0.4104, 0.6882], ["O", 0.4785, 0.6777, 0.7004], ["Ti", 0.046, 0.0692, 0.7307], ["O", 0.3051, 0.5249, 0.8983], ["O", 0.9177, 0.1814, 0.8175], ["Ti", 0.4937, 0.2978, 0.941], ["Be", 0.3912, 0.5682, 0.6726], ["O", 0.3071, 0.6275, 0.9615], ["O", 0.1141, 0.269, 0.6527], ["O", 0.3495, 0.7129, 0.7485], ["O", 0.6516, 0.9399, 0.6963], ["N", 0.8, 0.6639, 0.9596], ["Ti", 0.7138, 0.4426, 0.8821], ["O", 0.9105, 0.0281, 0.8737], ["O", 0.5567, 0.4968, 0.7969], ["Be", 0.9523, 0.3875, 0.7224], ["Be", 0.0735, 0.2912, 0.8258], ["Be", 0.8353, 0.7212, 0.841], ["O", 0.7371, 0.7907, 0.8419], ["O", 0.39, 0.2187, 0.8159], ["Be", 0.4456, 0.6785, 0.7735], ["O", 0.6451, 0.3293, 0.9611], ["O", 0.0272, 0.1586, 0.7643], ["Ti", 0.3297, 0.51, 0.9404], ["Ti", 0.8114, 0.5052, 0.6802], ["O", 0.5272, 0.7947, 0.7999], ["Ti", 0.464, 0.1137, 0.685], ["Be", 0.0564, 0.7005, 0.6665], ["Ti", 0.094, 0.3014, 0.6892], ["O", 0.8523, 0.2421, 0.9593], ["O", 0.7829, 0.6271, 0.6502], ["Be", 0.449, 0.6571, 0.8901], ["O", 0.4298, 0.2442, 0.7012], ["Ti", 0.9586, 0.7654, 0.7296], ["O", 0.0123, 0.9917, 0.8171], ["Be", 0.5912, 0.7827, 0.8361], ["Ti", 0.8435, 0.9861, 0.8359], ["Ti", 0.8821, 0.3799, 0.9344], ["Ti", 0.7471, 0.3503, 0.7518], ["Ti", 0.617, 0.6411, 0.7217], ["O", 0.8023, 0.9342, 0.7914], ["N", 0.5379, 0.0707, 0.804], ["O", 0.9605, 0.6885, 0.6919], ["O", 0.3443, 0.9728, 0.7617], ["Ti", 0.1964, 0.1124, 0.8274], ["O", 0.5737, 0.213, 0.7511], ["O", 0.111, 0.4487, 0.7327], ["O", 0.3722, 0.6832, 0.6536], ["N", 0.3187, 0.1753, 0.9607], ["Ti", 0.4599, 0.1116, 0.8331], ["O", 0.4149, 0.147, 0.6504], ["Be", 0.0621, 0.914, 0.6725], ["O", 0.4885, 0.7471, 0.8633], ["O", 0.4655, 0.9923, 0.8651], ["Ti", 0.1396, 0.501, 0.8798], ["O", 0.5879, 0.4553, 0.9093], ["O", 0.7425, 0.2965, 0.9052], ["O", 0.7718, 0.6307, 0.7463], ["O", 0.7615, 0.5638, 0.8547], ["O", 0.1435, 0.8499, 0.9568], ["O", 0.5022, 0.968, 0.6531], ["O", 0.6526, 0.1696, 0.6958], ["O", 0.9705, 0.963, 0.6552], ["Ti", 0.8139, 0.9745, 0.674], ["O", 0.999, 0.557, 0.6536], ["Ti", 0.0309, 0.9788, 0.888], ["Be", 0.6602, 0.8592, 0.7738], ["O", 0.1846, 0.9047, 0.8976], ["Ti", 0.633, 0.6094, 0.9349], ["N", 0.4427, 0.1358, 0.9172], ["O", 0.7402, 0.3426, 0.6542], ["O", 0.7638, 0.7719, 0.6983], ["O", 0.1908, 0.2325, 0.7141], ["O", 0.8738, 0.5646, 0.9093], ["Ti", 0.7466, 0.1021, 0.7221], ["Be", 0.5615, 0.9444, 0.8116], ["Be", 0.4851, 0.0956, 0.7725], ["O", 0.2487, 0.4765, 0.6894], ["O", 0.6583, 0.9633, 0.8392], ["O", 0.8036, 0.1187, 0.6533], ["O", 0.0745, 0.94, 0.7064], ["O", 0.3731, 0.9116, 0.7023], ["N", 0.5328, 0.6982, 0.9217], ["N", 0.483, 0.4847, 0.9583], ["Be", 0.9239, 0.8868, 0.7906], ["O", 0.4408, 0.4592, 0.7206], ["O", 0.1911, 0.3329, 0.9578], ["Ti", 0.5742, 0.134, 0.8929], ["Ti", 0.2554, 0.0214, 0.9318], ["Ti", 0.8705, 0.133, 0.7782], ["O", 0.6545, 0.4988, 0.6952], ["O", 0.3447, 0.5099, 0.7716], ["O", 0.6262, 0.9853, 0.9011]]}, "definitions": "The barrier for holes is the channel's valence edge less the insulator's, and that for electrons is the insulator's conduction edge less the channel's. By our own rule, the glass's valence edge passes over one filled level for every 20 anions, which in oxides usually puts it 0.2 to 0.7 eV under the highest, and with nitrogen can put it further. Its conduction edge passes over up to as many empty levels that are spread over fewer than ten atoms.", "run_times": ["r²SCAN and HSE06 on the channel's crystal (4 atoms): 11 s on 16 vCPUs (Intel Xeon).", "melt, quench and vibrations of the glass with PET-MAD, 6 runs (114 atoms): 1,135 to 1,305 s each on 4 vCPUs (Intel Xeon).", "r²SCAN relaxation of the glass in the DFT code, 6 runs (114 atoms): 187 to 464 s each on 16 vCPUs (AMD EPYC).", "levels of the glass in the DFT code, once with HSE06 and twice with dielectric-dependent PBE0, 6 runs (114 atoms): 283 to 493 s each on 16 vCPUs (AMD EPYC, Intel Xeon).", "melt and quench of the insulator on the channel with PET-MAD, 10 runs (303 atoms): 964 to 3,722 s each on 16 vCPUs (AMD EPYC, Intel Xeon).", "r²SCAN relaxation of the stack in the DFT code, 10 runs (393 atoms): 334 to 691 s each on 16 vCPUs (AMD EPYC, Intel Xeon)."]}